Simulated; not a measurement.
{"series": "Ru adatoms at steps of Pd", "what_changes": "the step", "about": "These values are gathered from the members' own records, and the series may have further members that aren't given here. A pair of members is compared in the methods that have both. The methods disagree on it if two put it in opposite orders, each by more than any stated margin, and it's otherwise too close to tell if one is within that margin. Signs are counted likewise. A percentage is null where the mean size is within the margin. Agreement between methods doesn't show that they're right.", "quantities": [{"quantity": "barrier for hopping along the step's foot, in eV", "methods_and_checks": ["Plane-wave PAW in the DFT code. Sites and paths were searched on a learned potential that was corrected to each member's first method, and were converged in every semilocal one, while any hybrid's values are single points. The steps lie only four to six rows apart, and wider terraces weren't tried. That, the slab's thinness and its k-mesh can each move a small value by a large part of itself. A barrier for hopping is the highest saddle on the lowest route that was found from the adatom's lowest site to a copy of it, less that site's energy. Against 5 measured barriers along steps, r²SCAN+rVV10's median error is 35% (0.27 eV), and against 10 measured Ehrlich–Schwoebel barriers it is 0.15 eV (120% of their mean size), with 0.68 eV the worst. PBEsol's are 39% and 136%, and RPBE's 30% and 98%. Always guessing the median measured value would err by 18% and 0.05 eV (44%), so both miss our marks. It was noticed afterwards that one measured descent probably counts from a trap at the step's brink. Counted so, r²SCAN+rVV10's median error falls to 0.10 eV (85%), which still misses. Real steps have kinks, at which descent can be easier."], "members": [{"member": "a B step (with a triangular microfacet) of Pd(111)", "note": "Its own record lists a doubt, and the adatom is only metastable on the surface.", "PBEsol": 0.591, "r²SCAN+rVV10": 0.57, "RPBE": 0.48}, {"member": "a close-packed step of Pd(100)", "note": "Its own record lists a doubt, and the adatom is only metastable on the surface.", "PBEsol": 0.791, "r²SCAN+rVV10": 0.693, "RPBE": 0.632}, {"member": "an A step (with a square microfacet) of Pd(111)", "note": "Its own record lists a doubt, and the adatom is only metastable on the surface.", "PBEsol": 0.727, "r²SCAN+rVV10": 0.576, "RPBE": 0.568}], "agreement": {"margin": 0.02, "all methods": {"on_each_member's_sign": {"agree": 3, "disagree": 0}, "on_each_pair's_order": {"agree": 2, "disagree": 0, "too_close_to_tell": 1}}, "r²SCAN+rVV10 against PBEsol": {"on_each_member's_sign": {"agree": 3, "disagree": 0}, "on_each_pair's_order": {"agree": 2, "disagree": 0, "too_close_to_tell": 1}, "mean_difference": -0.09, "mean_absolute_difference_as_percent_of_the_mean_size": 12.8, "mean_absolute_difference_in_changes_between_members_as_percent_of_their_mean_size": 65.0}, "RPBE against PBEsol": {"on_each_member's_sign": {"agree": 3, "disagree": 0}, "on_each_pair's_order": {"agree": 3, "disagree": 0}, "mean_difference": -0.143, "mean_absolute_difference_as_percent_of_the_mean_size": 20.3, "mean_absolute_difference_in_changes_between_members_as_percent_of_their_mean_size": 24.0}}}, {"quantity": "Ehrlich–Schwoebel barrier, by a hop, in eV", "methods_and_checks": ["Plane-wave PAW in the DFT code. Sites and paths were searched on a learned potential that was corrected to each member's first method, and were converged in every semilocal one, while any hybrid's values are single points. The steps lie only four to six rows apart, and wider terraces weren't tried. That, the slab's thinness and its k-mesh can each move a small value by a large part of itself. An Ehrlich–Schwoebel barrier is the descent's saddle less that of the terrace's hop. Against 5 measured barriers along steps, r²SCAN+rVV10's median error is 35% (0.27 eV), and against 10 measured Ehrlich–Schwoebel barriers it is 0.15 eV (120% of their mean size), with 0.68 eV the worst. PBEsol's are 39% and 136%, and RPBE's 30% and 98%. Always guessing the median measured value would err by 18% and 0.05 eV (44%), so both miss our marks. It was noticed afterwards that one measured descent probably counts from a trap at the step's brink. Counted so, r²SCAN+rVV10's median error falls to 0.10 eV (85%), which still misses. Real steps have kinks, at which descent can be easier."], "members": [{"member": "a B step (with a triangular microfacet) of Pd(111)", "note": "Its own record lists a doubt, and the adatom is only metastable on the surface.", "PBEsol": 0.792, "r²SCAN+rVV10": 0.787, "RPBE": 0.624}, {"member": "a close-packed step of Pd(100)", "note": "Its own record lists a doubt, and the adatom is only metastable on the surface.", "PBEsol": 0.418, "r²SCAN+rVV10": 0.484, "RPBE": 0.339}, {"member": "an A step (with a square microfacet) of Pd(111)", "note": "Its own record lists a doubt, and the adatom is only metastable on the surface.", "PBEsol": 0.747, "r²SCAN+rVV10": 0.802, "RPBE": 0.64}], "agreement": {"margin": 0.02, "all methods": {"on_each_member's_sign": {"agree": 3, "disagree": 0}, "on_each_pair's_order": {"agree": 2, "disagree": 0, "too_close_to_tell": 1}}, "r²SCAN+rVV10 against PBEsol": {"on_each_member's_sign": {"agree": 3, "disagree": 0}, "on_each_pair's_order": {"agree": 2, "disagree": 0, "too_close_to_tell": 1}, "mean_difference": 0.0387, "mean_absolute_difference_as_percent_of_the_mean_size": 6.4, "mean_absolute_difference_in_changes_between_members_as_percent_of_their_mean_size": 19.0}, "RPBE against PBEsol": {"on_each_member's_sign": {"agree": 3, "disagree": 0}, "on_each_pair's_order": {"agree": 2, "disagree": 0, "too_close_to_tell": 1}, "mean_difference": -0.118, "mean_absolute_difference_as_percent_of_the_mean_size": 18.1, "mean_absolute_difference_in_changes_between_members_as_percent_of_their_mean_size": 23.8}}}, {"quantity": "Ehrlich–Schwoebel barrier, by exchange, in eV", "methods_and_checks": ["Plane-wave PAW in the DFT code. Sites and paths were searched on a learned potential that was corrected to each member's first method, and were converged in every semilocal one, while any hybrid's values are single points. The steps lie only four to six rows apart, and wider terraces weren't tried. That, the slab's thinness and its k-mesh can each move a small value by a large part of itself. An Ehrlich–Schwoebel barrier is the descent's saddle less that of the terrace's hop. Against 5 measured barriers along steps, r²SCAN+rVV10's median error is 35% (0.27 eV), and against 10 measured Ehrlich–Schwoebel barriers it is 0.15 eV (120% of their mean size), with 0.68 eV the worst. PBEsol's are 39% and 136%, and RPBE's 30% and 98%. Always guessing the median measured value would err by 18% and 0.05 eV (44%), so both miss our marks. It was noticed afterwards that one measured descent probably counts from a trap at the step's brink. Counted so, r²SCAN+rVV10's median error falls to 0.10 eV (85%), which still misses. Real steps have kinks, at which descent can be easier."], "members": [{"member": "a B step (with a triangular microfacet) of Pd(111)", "note": "Its own record lists a doubt, and the adatom is only metastable on the surface.", "PBEsol": 0.067, "r²SCAN+rVV10": 0.151, "RPBE": 0.077}, {"member": "a close-packed step of Pd(100)", "note": "Its own record lists a doubt, and the adatom is only metastable on the surface.", "PBEsol": -0.745, "r²SCAN+rVV10": -0.511, "RPBE": -0.616}, {"member": "an A step (with a square microfacet) of Pd(111)", "note": "Its own record lists a doubt, and the adatom is only metastable on the surface.", "PBEsol": -0.005, "r²SCAN+rVV10": 0.071, "RPBE": 0.003}], "agreement": {"margin": 0.02, "all methods": {"on_each_member's_sign": {"agree": 2, "disagree": 0, "too_close_to_tell": 1}, "on_each_pair's_order": {"agree": 3, "disagree": 0}}, "r²SCAN+rVV10 against PBEsol": {"on_each_member's_sign": {"agree": 2, "disagree": 0, "too_close_to_tell": 1}, "on_each_pair's_order": {"agree": 3, "disagree": 0}, "mean_difference": 0.131, "mean_absolute_difference_as_percent_of_the_mean_size": 48.2, "mean_absolute_difference_in_changes_between_members_as_percent_of_their_mean_size": 19.5}, "RPBE against PBEsol": {"on_each_member's_sign": {"agree": 2, "disagree": 0, "too_close_to_tell": 1}, "on_each_pair's_order": {"agree": 3, "disagree": 0}, "mean_difference": 0.049, "mean_absolute_difference_as_percent_of_the_mean_size": 18.0, "mean_absolute_difference_in_changes_between_members_as_percent_of_their_mean_size": 14.9}}}, {"quantity": "energy at the step's foot, from the terrace, in eV", "methods_and_checks": ["Plane-wave PAW in the DFT code. Sites and paths were searched on a learned potential that was corrected to each member's first method, and were converged in every semilocal one, while any hybrid's values are single points. The steps lie only four to six rows apart, and wider terraces weren't tried. That, the slab's thinness and its k-mesh can each move a small value by a large part of itself. It is negative where the step's foot binds the adatom more strongly than the terrace does. It wasn't checked against measurements."], "members": [{"member": "a B step (with a triangular microfacet) of Pd(111)", "note": "Its own record lists a doubt, and the adatom is only metastable on the surface.", "PBEsol": -1.19, "r²SCAN+rVV10": -1.086, "RPBE": -0.894}, {"member": "a close-packed step of Pd(100)", "note": "Its own record lists a doubt, and the adatom is only metastable on the surface.", "PBEsol": -0.485, "r²SCAN+rVV10": -0.431, "RPBE": -0.346}, {"member": "an A step (with a square microfacet) of Pd(111)", "note": "Its own record lists a doubt, and the adatom is only metastable on the surface.", "PBEsol": -1.269, "r²SCAN+rVV10": -1.145, "RPBE": -0.963}], "agreement": {"margin": 0.02, "all methods": {"on_each_member's_sign": {"agree": 3, "disagree": 0}, "on_each_pair's_order": {"agree": 3, "disagree": 0}}, "r²SCAN+rVV10 against PBEsol": {"on_each_member's_sign": {"agree": 3, "disagree": 0}, "on_each_pair's_order": {"agree": 3, "disagree": 0}, "mean_difference": 0.094, "mean_absolute_difference_as_percent_of_the_mean_size": 9.6, "mean_absolute_difference_in_changes_between_members_as_percent_of_their_mean_size": 8.9}, "RPBE against PBEsol": {"on_each_member's_sign": {"agree": 3, "disagree": 0}, "on_each_pair's_order": {"agree": 3, "disagree": 0}, "mean_difference": 0.247, "mean_absolute_difference_as_percent_of_the_mean_size": 25.2, "mean_absolute_difference_in_changes_between_members_as_percent_of_their_mean_size": 21.3}}}, {"quantity": "adsorption energy at the step's foot, in eV", "methods_and_checks": ["Plane-wave PAW in the DFT code. Sites and paths were searched on a learned potential that was corrected to each member's first method, and were converged in every semilocal one, while any hybrid's values are single points. The steps lie only four to six rows apart, and wider terraces weren't tried. That, the slab's thinness and its k-mesh can each move a small value by a large part of itself. An adsorption energy is from the clean slab and the free atom, and is negative where the atom binds. Against 26 measured adsorption energies of metal atoms, nearly all on metals, r²SCAN+rVV10's median error is 26% (0.53 eV; always guessing the measured median gives 15%), and it binds too strongly in 21. That misses our mark of 10%."], "members": [{"member": "a B step (with a triangular microfacet) of Pd(111)", "note": "Its own record lists a doubt, and the adatom is only metastable on the surface.", "PBEsol": -5.867, "r²SCAN+rVV10": -5.242, "RPBE": -4.328}, {"member": "a close-packed step of Pd(100)", "note": "Its own record lists a doubt, and the adatom is only metastable on the surface.", "PBEsol": -5.969, "r²SCAN+rVV10": -5.357, "RPBE": -4.44}, {"member": "an A step (with a square microfacet) of Pd(111)", "note": "Its own record lists a doubt, and the adatom is only metastable on the surface.", "PBEsol": -5.946, "r²SCAN+rVV10": -5.322, "RPBE": -4.416}], "agreement": {"margin": 0.02, "all methods": {"on_each_member's_sign": {"agree": 3, "disagree": 0}, "on_each_pair's_order": {"agree": 3, "disagree": 0}}, "r²SCAN+rVV10 against PBEsol": {"on_each_member's_sign": {"agree": 3, "disagree": 0}, "on_each_pair's_order": {"agree": 3, "disagree": 0}, "mean_difference": 0.62, "mean_absolute_difference_as_percent_of_the_mean_size": 10.5, "mean_absolute_difference_in_changes_between_members_as_percent_of_their_mean_size": 12.7}, "RPBE against PBEsol": {"on_each_member's_sign": {"agree": 3, "disagree": 0}, "on_each_pair's_order": {"agree": 3, "disagree": 0}, "mean_difference": 1.53, "mean_absolute_difference_as_percent_of_the_mean_size": 25.9, "mean_absolute_difference_in_changes_between_members_as_percent_of_their_mean_size": 9.8}}}]}